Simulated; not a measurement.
{"formula": "K2TlCaCl6", "space_group": "P2_1/c", "property": "orbital make-up of the electronic states", "method": {"name": "r²SCAN+rVV10, with Löwdin's projections of the states", "program": "our DFT code", "known_error": "In our tests on 61 crystals, our DFT code and VASP agreed within 0.05 eV on a centre and 1 point on a share nine times in ten, but another choice of orbitals often changes a share by 10 to 60% of itself, and typically moves a centre by 0.1 eV, or by 0.3 for an early metal's d and 0.7 for a metal's p."}, "notes": ["Our DFT code projects the states on free atoms' orbitals, made orthogonal by Löwdin's method, and our own script averages over energy, so counts and shares are approximate.", "A shell's centre is the mean energy of the middle 80% of its filled states, over all its element's atoms, and its marks are the means around their 10% and 90% points. Its count includes its share of the bonds, so a formally empty shell has one too.", "Energies are from the valence-band top, and states are counted down to −17 eV. A shell may have gaps between its marks, so its centre is a mean and needn't be a level. Weight in a distant band can pull a mark far out, and the centre too.", "The shares of the highest filled and the lowest empty state are means over any states that are degenerate with them. Those within 0.3 eV can differ, since a flatter band nearby can outweigh that state.", "The rest of the states lies in shells that aren't named, such as most elements' outer s, or in no orbital, as between the atoms. Most metals' empty p shells aren't projected on, so their neighbours' counts and shares take in part of that weight.", "The empty d shell of Ca is projected on for the shares, and not for the counts.", "The d shell of Ca is wide enough to take in part of the neighbours' states, so its weight in the filled states can be too high.", "These states are calculated without spin–orbit coupling, which would split Tl 6p.", "The remaining notes are on the crystal's structure and ground state.", "r²SCAN+rVV10 can choose the wrong magnetic order, or give one to a crystal that really has none."], "caution": "The crystal's structure or ground state is in some doubt; see the notes after the results.", "values": {"filled_shells": {"K 3p": {"electrons_per_atom": 6.0, "centre_eV": -12.52, "lower_mark_eV": -12.6, "upper_mark_eV": -12.5}, "Tl 6s": {"electrons_per_atom": 1.5, "centre_eV": -4.4, "lower_mark_eV": -7.3, "upper_mark_eV": 0.0}, "Tl 6p": {"electrons_per_atom": 1.1, "centre_eV": null, "lower_mark_eV": null, "upper_mark_eV": -2.9}, "Cl 3p": {"electrons_per_atom": 5.6, "centre_eV": -2.48, "lower_mark_eV": -3.6, "upper_mark_eV": -1.9}}, "shares_within_0.3_eV_of_the_valence_band_top_percent": {"Cl 3p": 52, "Tl 6s": 40, "Ca 3d": 3, "the rest": 5}, "shares_within_0.3_eV_of_the_conduction_band_bottom_percent": {"Cl 3p": 49, "Tl 6s": 43, "Ca 3d": 3, "the rest": 5}, "shares_of_the_highest_filled_state_percent": {"Cl 3p": 52, "Tl 6s": 40, "Ca 3d": 4, "the rest": 4}, "shares_of_the_lowest_empty_state_percent": {"Cl 3p": 49, "Tl 6s": 43, "Ca 3d": 1, "the rest": 7}}, "structure": {"cell": {"a": 7.122, "b": 7.713, "c": 12.535, "beta": 123.95}, "sites": [["K", "4e", 0.2159, 0.0873, 0.7492], ["Tl", "2a", 0, 0, 0], ["Ca", "2d", 0.5, 0, 0.5], ["Cl", "4e", 0.1301, 0.1858, 0.4421], ["Cl", "4e", 0.2628, 0.6972, 0.4397], ["Cl", "4e", 0.3754, 0.0369, 0.2538]], "relaxed_in": "r²SCAN+rVV10", "starting_structure": "a calculated one from the Alexandria database"}, "ground_state": {"method": "r²SCAN+rVV10", "program": "our DFT code", "energy_above_hull_meV_per_atom": 74, "magnetic_order": "antiferromagnetic"}, "notes_on_the_results": {"notes": ["Part of Tl 6p lies far down, among the s bands, which pull its lower mark down to −14.8 eV, and can pull its centre too, which comes out at −6.76 eV, so neither is given as a value.", "The highest energy at which K 3p holds most of the states is −12.41 eV, and the next band begins 1.60 eV above that.", "The remaining notes are on the crystal's structure and ground state.", "The ground state's band edges weren't searched for again with spin–orbit coupling, so its gap with that may be too wide.", "In r²SCAN+rVV10, a gap as narrow as this crystal's is often half the real one, or less.", "By the formula's charges, its Tl has a partly filled s shell, so in the real crystal those ions may split into two valences, and have no moments. In our tests the lowest forms of BaBiO₃, SrBiO₃ and BiO₂ had two Bi sites and no moments."]}, "run_times": {"this_property": ["Our DFT code, r²SCAN+rVV10 single point with density of states, 2 runs (40 atoms, 36 k-points, 200-point k-mesh for the density of states, spin-polarised): 5.0 to 8.2 min each on 16 vCPUs (Intel Xeon).", "Of these, the runs added for the analysis of the shells (methods run: r²SCAN+rVV10) used 2.2 vCPU-hours.", "Of these, the runs added for the analysis of the band edges (methods run: r²SCAN+rVV10) used 80 vCPU-minutes.", "A calculation may also rest on runs that weren't added for it."]}}